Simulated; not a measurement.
{"property": "core-level binding energies and their shifts (XPS)", "surface": "bare Ru(0001)", "species": "SnCl4 (tin tetrachloride), after a reaction on the surface. It is split into Sn (bonded to the surface's Ru) and 4 × Cl (bonded to the surface's Ru). Within the adsorbate 4 Sn–Cl bonds opened.", "structure_from": "r²SCAN+rVV10 in our DFT code relaxed it, after a search with a learned potential. That search was for the whole adsorbate and met this product on the way, so other products may lie lower, and the barrier to it wasn't calculated. In that functional it lies at -6.96 eV from the clean slab and the free adsorbate.", "series": ["Core levels of the products of the adsorption of the compounds MCl4 on bare Ru(0001), changing the central atom M", "Core levels of the products of the adsorption of SnCl4 on the close-packed faces of bare metals, changing the metal", "Core levels of the products of the adsorption of SnCl4 on the metals, nitrides and oxides that meet in selective deposition, changing the surface", "Core levels of the products of the adsorption of SnCl4 on Ru(0001), changing how the surface is ended"], "slab": "The slab was cut from the bulk crystal, with 4 atomic layers. The lowest 2 are held at the bulk's places. Here its cell has 64 Ru, Sn and 4 Cl in all, on 1.01 nm², which makes 0.99 of the added species per nm².", "definition": "A binding energy is the energy that takes one electron out of that atom's core shell, with the other electrons relaxed and the nuclei held, as in the main line of an X-ray photoelectron spectrum (XPS). It counts from the Fermi level. For a shift from a gas, the clean face's work function is added. A shift is this line less the other, so that a positive one is a higher binding energy. Its initial-state part is the change in the depth of the shell's Kohn–Sham level without a hole, and its final-state part is the rest, which is negative where the hole is better screened. Satellites, multiplets and vibrations are left out.", "method": "Plane-wave PAW DFT in VASP 6.6.1, in r²SCAN, RPBE and PBEsol, all on that one structure, with a cutoff of 450 eV, real-space projectors, Gaussian smearing of 0.15 eV, a shifted 3×3 mesh, and the Coulomb kernel cut off across the vacuum. The PAW files are Ru, Sn_d and Cl_GW. Each energy is the difference of two self-consistent total energies, with and without the hole (ΔSCF). The hole is spherical and has no spin, and the rest of the core is frozen. The runs have no spin. The electron goes to the Fermi level. Our own classical correction, for a charge and its mirror image with the calculated dipole, takes out the repulsion of the hole's periodic images. Charges are Bader's, from critic2, and count the hole's own. They're only a rough guide to a shift, since a hole makes its atom's basin swell, and the border between two atoms of one element moves easily. So a species' gain of Bader electrons overstates what the hole draws from the slab, most of all where its atom is bonded to the surface. A bond here is a distance within about 0.4 Å of the sum of two covalent radii.", "scale": "The calculation gives only differences, so each functional is made to match one measured line of each element, which no shift depends on: Sn 3d5/2 at 484.9 eV from the Fermi level in white tin (as given by the X-Ray Data Booklet); Cl 2p3/2 at 207.39 eV in HCl gas (as given by Beach, 1985); Ru 3d5/2 at 280 eV from the Fermi level in ruthenium (as given by the X-Ray Data Booklet).", "known_errors": "Our lab check was on faces of metals, clean and with atoms or small molecules. r²SCAN missed 19 measured shifts of the substrate's own top atoms by 0.07 eV on average, or 20% of their mean size (RPBE by 0.06 eV and PBEsol by 0.06 eV), and by 0.1 at most, and had the right sign in 15 of the 15 of 0.2 eV or more. It missed 34 binding energies by 0.20 eV on average, or 0.05% (RPBE by 0.26 eV and PBEsol by 0.27 eV), and by 0.7 at most. In a change of those from one species or surface to another it missed by 0.29 eV, or 23% of the changes' mean size. That met our own marks. It had no case like this one, with such a species on this sort of substrate, so these values' errors may be larger. The scale of Sn is set in a metallic crystal, and carries over to other materials less well. On such scales r²SCAN's binding energies of gases were off from measurements by -0.1 to +0.1 eV for Sn, -1.2 to -0.3 eV for Ti, -1.1 to -0.3 eV for Cr, +0.3 to +0.4 eV for Fe and +0.2 to +0.9 eV for Co (at most 0.3%), and no other element was tested. A distance between such a line and another element's has that error too, and shifts between like compounds should be surer. On the molecules by which we chose the PAW files, r²SCAN's shifts differed on average from those of all-electron PySCF, whose whole core relaxes, by 0.03 eV for Sn (1%; 5 molecules; 0.17 eV in the final-state part alone), 0.09 eV for Cl (3%; 7 molecules; 0.03 eV in the final-state part alone) and 0.34 eV for Ru (5%; 3 molecules; 0.07 eV in the final-state part alone). In tests on Al, Cu or Ru, a line moved by 0.02 eV on average and 0.07 at most with the holes twice as far apart, at the same coverage (6 holes, in PBEsol); by 0.01 eV on average and 0.02 at most with a finer k-mesh (6 holes, in PBEsol); by 0.04 eV on average and 0.14 at most with a cutoff of 600 eV and exact projectors (6 holes, in r²SCAN). At the top of a tall species the holes' distance moved one by 0.11 eV. No thicker slab of a metal was tested. No shift of a surface species from a free molecule was checked against measurements, and such a one also has the error of the face's vacuum level. The lines are for this coverage, and include the field of the species in the other cells. In three PBEsol tests outside metals, a quarter of the coverage moved a line by 0.14 to 0.37 eV, or 14 to 27% of the species' change to the vacuum level. A line also depends on its structure: bonds 0.02 Å shorter moved one molecule's Hf 4f by 0.22 eV.", "substrate": {"about": "Its own lines are of a hole in a supercell of 96 atoms of the bulk crystal, at the slab's calculated lattice. The scales' crystals have lattices of their own, so even a pure metal's line can differ a little from the one that sets its scale.", "binding_energy_eV": {"Ru 3d5/2": {"r²SCAN": 279.99, "RPBE": 280.0, "PBEsol": 279.99}}, "clean_face's_work_function_eV": {"r²SCAN": 5.05, "RPBE": 4.87, "PBEsol": 5.17}, "work_function_with_the_species_in_r²SCAN_eV": 4.83}, "lines": [{"line": "Sn 3d5/2", "atom": "Sn1", "which_is": "Sn, bonded to 3 Ru of the surface", "atoms_like_it_with_itself": 1, "bond_lengths_ang": {"surface Ru": [2.64, 2.64, 3.14]}, "height_over_the_clean_face's_outermost_heavy_atom_ang": 2.2, "binding_energy_eV": {"r²SCAN": 484.5, "RPBE": 484.52, "PBEsol": 484.53}, "shifts": [{"from": "free SnCl4's Sn bonded to 4 Cl", "eV": {"r²SCAN": -5.45, "RPBE": -5.28, "PBEsol": -5.01}, "initial-state_part_in_r²SCAN_eV": -2.09, "final-state_part_in_r²SCAN_eV": -3.36}], "in_r²SCAN": {"bader_charge_without_and_with_the_hole_e": [0.45, 0.26], "species'_gain_of_bader_electrons_with_the_hole": 1.17, "correction_for_the_hole's_images_already_included_eV": 0.0}}, {"line": "Cl 2p3/2", "atom": "Cl2", "which_is": "Cl, bonded to 3 Ru of the surface", "atoms_like_it_with_itself": 4, "bond_lengths_ang": {"surface Ru": [2.46, 2.51, 2.53]}, "height_over_the_clean_face's_outermost_heavy_atom_ang": 2.0, "binding_energy_eV": {"r²SCAN": 198.8, "RPBE": 198.87, "PBEsol": 198.94}, "shifts": [{"from": "free SnCl4's Cl bonded to Sn", "eV": {"r²SCAN": -2.43, "RPBE": -2.42, "PBEsol": -2.15}, "initial-state_part_in_r²SCAN_eV": 0.59, "final-state_part_in_r²SCAN_eV": -3.02}], "in_r²SCAN": {"bader_charge_without_and_with_the_hole_e": [-0.49, -0.03], "species'_gain_of_bader_electrons_with_the_hole": 0.68, "range_of_the_like_atoms'_initial-state_shifts_from_this_one_eV": [-0.02, 0.14], "correction_for_the_hole's_images_already_included_eV": 0.0}}, {"line": "Ru 3d5/2", "atom": "Ru3", "which_is": "surface Ru bonded to 9 Ru, and to Cl and Sn of the species", "atoms_like_it_with_itself": 1, "bond_lengths_ang": {"Ru": "2.60 to 2.75", "species Cl": [2.5], "species Sn": [3.14]}, "height_over_the_clean_face's_outermost_heavy_atom_ang": 0.0, "binding_energy_eV": {"r²SCAN": 279.69, "RPBE": 279.71, "PBEsol": 279.73}, "shifts": [{"from": "the substrate's own line", "eV": {"r²SCAN": -0.3, "RPBE": -0.29, "PBEsol": -0.26}, "initial-state_part_in_r²SCAN_eV": -0.23, "final-state_part_in_r²SCAN_eV": -0.07}], "in_r²SCAN": {"bader_charge_without_and_with_the_hole_e": [0.05, -0.22], "correction_for_the_hole's_images_already_included_eV": 0.0}}, {"line": "Ru 3d5/2", "atom": "Ru4", "which_is": "surface Ru bonded to 9 Ru, and to Cl of the species", "atoms_like_it_with_itself": 11, "bond_lengths_ang": {"Ru": "2.55 to 2.75", "species Cl": [2.46]}, "height_over_the_clean_face's_outermost_heavy_atom_ang": 0.0, "binding_energy_eV": {"r²SCAN": 279.74, "RPBE": 279.76, "PBEsol": 279.78}, "shifts": [{"from": "the substrate's own line", "eV": {"r²SCAN": -0.25, "RPBE": -0.24, "PBEsol": -0.21}, "initial-state_part_in_r²SCAN_eV": -0.2, "final-state_part_in_r²SCAN_eV": -0.05}], "in_r²SCAN": {"bader_charge_without_and_with_the_hole_e": [0.11, -0.18], "range_of_the_like_atoms'_initial-state_shifts_from_this_one_eV": [-0.14, 0.03], "correction_for_the_hole's_images_already_included_eV": 0.0}}, {"line": "Ru 3d5/2", "atom": "Ru5", "which_is": "surface Ru bonded to 9 Ru, and to Sn of the species", "atoms_like_it_with_itself": 2, "bond_lengths_ang": {"Ru": "2.58 to 2.78", "species Sn": [2.64]}, "height_over_the_clean_face's_outermost_heavy_atom_ang": 0.0, "binding_energy_eV": {"r²SCAN": 279.46, "RPBE": 279.48, "PBEsol": 279.49}, "shifts": [{"from": "the substrate's own line", "eV": {"r²SCAN": -0.53, "RPBE": -0.51, "PBEsol": -0.5}, "initial-state_part_in_r²SCAN_eV": -0.48, "final-state_part_in_r²SCAN_eV": -0.05}], "in_r²SCAN": {"bader_charge_without_and_with_the_hole_e": [-0.16, -0.43], "range_of_the_like_atoms'_initial-state_shifts_from_this_one_eV": [0.0, 0.11], "correction_for_the_hole's_images_already_included_eV": 0.0}}], "agreement_of_the_functionals": {"shifts_whose_sign_they_agree_on": 5, "shifts_whose_sign_they_disagree_on": 0, "their_mean_span": "0.17 eV, or 9% of the shifts' mean size"}, "clean_face's_top_atoms'_binding_energies_in_r²SCAN_eV": ["Ru bonded to 9 Ru, 0.0 Å deep: 279.65", "Ru bonded to 12 Ru, 2.0 Å deep: 280.16"], "structure": {"about": "In Å, with z along the outward normal. The atoms with lines are numbered, and the rest of the species and the slab's nearest atoms follow.", "cell_ang": [[10.788, 0.0, 0.0], [-5.394, 9.343, 0.0], [0.0, 0.0, 19.0]], "atoms": ["Sn1 0.00 0.00 0.00", "Cl2 -1.38 -3.28 -0.28", "Ru3 0.01 2.26 -2.19", "Ru4 -1.35 -4.72 -2.26", "Ru5 -1.39 -0.07 -2.24", "Cl -4.09 1.51 -0.29", "Cl 1.35 3.16 -0.27", "Cl -2.73 5.34 -0.28", "Ru 1.32 4.59 -2.25", "Ru -5.39 2.23 -2.24", "Ru -4.03 4.62 -2.25", "Ru -2.73 2.23 -2.26", "Ru -1.38 4.62 -2.25", "Ru -4.06 -0.07 -2.23", "Ru -2.70 -2.42 -2.23", "Ru -2.70 6.93 -2.22", "Ru 2.66 2.25 -2.22", "Ru -0.04 -2.40 -2.23", "Ru -2.71 -3.97 -4.29", "Ru -0.01 -3.98 -4.30", "Ru -1.37 -6.31 -4.27", "Ru -1.36 -1.63 -4.30", "Ru -2.71 0.69 -4.32", "Ru -0.01 0.70 -4.28", "Ru -1.35 3.03 -4.27", "Ru 1.34 3.02 -4.30", "Ru 1.39 -0.10 -2.24"]}, "run_times": ["the ground state of a slab in VASP, in PBEsol and then RPBE and then r²SCAN (69 atoms): 1,603 s on 16 vCPUs (AMD EPYC).", "a core hole of a slab in VASP, in PBEsol and then RPBE and then r²SCAN, 5 runs (69 atoms): 849 to 1,676 s each on 16 vCPUs (AMD EPYC, Intel Xeon)."]}